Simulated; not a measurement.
{"formula": "Ti4GaC2Se", "space_group": "P-6m2", "property": "orbital make-up of the electronic states", "method": {"name": "r²SCAN, with Löwdin's projections of the states", "program": "our DFT code", "known_error": "In our tests on 61 crystals, our DFT code and VASP agreed within 0.05 eV on a centre and 1 point on a share nine times in ten, but another choice of orbitals often changes a share by 10 to 60% of itself, and typically moves a centre by 0.1 eV, or by 0.3 for an early metal's d and 0.7 for a metal's p."}, "notes": ["Our DFT code projects the states on free atoms' orbitals, made orthogonal by Löwdin's method, and our own script averages over energy, so counts and shares are approximate.", "A shell's centre is the mean energy of the middle 80% of its filled states, over all its element's atoms, and its marks are the means around their 10% and 90% points. Its count includes its share of the bonds, so a formally empty shell has one too.", "Energies are from the Fermi level, and states are counted down to −17 eV. A shell may have gaps between its marks, so its centre is a mean and needn't be a level. Weight in a distant band can pull a mark far out, and the centre too.", "Densities of states are of both spins, and are converged to about 5%, except beside narrow peaks and in dips. Those at the Fermi level are averaged over about 0.1 eV, so beside a steep edge they take in its tail.", "The rest of the states lies in shells that aren't named, such as most elements' outer s, or in no orbital, as between the atoms. Most metals' empty p shells aren't projected on, so their neighbours' counts and shares take in part of that weight.", "These states are calculated without spin–orbit coupling, which would split Se 4p."], "values": {"filled_shells": {"Ti 3d": {"electrons_per_atom": 2.8, "centre_eV": -2.59, "lower_mark_eV": -7.1, "upper_mark_eV": -0.5}, "Ga 4s": {"electrons_per_atom": 1.3, "centre_eV": -5.81, "lower_mark_eV": -8.3, "upper_mark_eV": -2.8}, "Ga 4p": {"electrons_per_atom": 2.3, "centre_eV": -2.29, "lower_mark_eV": -6.7, "upper_mark_eV": -0.8}, "C 2p": {"electrons_per_atom": 3.4, "centre_eV": -3.5, "lower_mark_eV": -4.9, "upper_mark_eV": -2.6}, "Se 4p": {"electrons_per_atom": 4.6, "centre_eV": -4.77, "lower_mark_eV": -6.9, "upper_mark_eV": -2.0}}, "states_at_the_fermi_level_per_eV_per_atom": 0.26, "mean_states_per_eV_per_atom_in_ranges_from_the_fermi_level": {"−1.5 to 0 eV": 0.53, "−0.3 to 0 eV": 0.31, "0 to 0.3 eV": 0.22, "0 to 1.5 eV": 0.49}, "shares_at_the_fermi_level_percent": {"Ti 3d": 86, "Ga 4p": 6, "C 2p": 2, "Se 4p": 2, "Ga 4s": 1, "the rest": 3}, "states_at_the_fermi_level_per_eV_per_atom_of_its_element": {"Ti 3d": 0.44, "Ga 4s": 0.021, "Ga 4p": 0.13, "C 2p": 0.023, "Se 4p": 0.031}}, "structure": {"cell": {"a": 3.167, "c": 12.475}, "sites": [["Ti", "2g", 0, 0, 0.3524], ["Ti", "2h", "1/3", "2/3", 0.1732], ["Ga", "1a", 0, 0, 0], ["C", "2i", "2/3", "1/3", 0.2615], ["Se", "1d", "1/3", "2/3", 0.5]], "relaxed_in": "r²SCAN", "starting_structure": "a calculated one from the Open Quantum Materials Database"}, "ground_state": {"method": "r²SCAN", "program": "our DFT code", "energy_above_hull_meV_per_atom": 23, "magnetic_order": "none"}, "notes_on_the_results": {"notes": ["Within 1.5 eV of the Fermi level the density of states, per eV and atom and averaged over about 0.1 eV, is highest (1.18) at −1.25 eV. It stays above half of that from −1.43 to −1.12 eV. Within 1.5 eV of the Fermi level it is lowest (0.21) at +0.15 eV."]}, "run_times": {"this_property": ["Our DFT code, r²SCAN single point with density of states (8 atoms, 507 k-points, 3,456-point k-mesh for the density of states): 53 s on 4 vCPUs (AMD EPYC)."]}}